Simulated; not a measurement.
{"formula": "Sm4Si2O7S3", "space_group": "I4_1/amd", "property": "refractive index and optical absorption", "method": {"name": "r²SCAN by independent particles, moved to HSE06's gap, without excitons, local fields, phonons or spin–orbit coupling", "program": "our DFT code", "known_error": "We have no test with 4f electrons held in the core, and in our tests on 54 other crystals with direct gaps over 1.2 eV, it missed the refractive index measured below the gap by 3% on average."}, "notes": ["The 4f electrons of Sm are held in the core, so every transition from or to them is missing, and the real crystal can absorb light below these onsets.", "The onsets share the error of HSE06's gap. In our tests on six semiconductors with 4f electrons in the core, HSE06's gap was narrower than the measured one, mostly an edge of absorption, by 0.35 eV on average and by up to 0.6.", "The remaining notes are on the crystal's structure and ground state.", "Sm is calculated as trivalent, with its 4f electrons held in the core, so their moment and levels are left out. Its PAW file is pslibrary's, regenerated with an added f projector that was set by agreement with VASP.", "Sm's empty 4f level may really lie below the conduction band, and narrow the gap.", "The gap in r²SCAN is usually too narrow, unless a real 4f level lies inside it."], "values": {"refractive_index_at_long_wavelengths": 2.17, "electronic_permittivity": 4.7, "refractive_index_at_589_nm": 2.24, "birefringence_at_long_wavelengths": 0.002, "birefringence_at_589_nm": 0.0, "abbe_number": 22, "onset_of_direct_absorption_at_1_per_μm_eV": 3.89, "onset_above_band_gap_eV": 0.3, "onset_of_direct_absorption_at_10_per_μm_eV": 4.34, "direct_absorption_at_589_nm_per_μm": 0, "efficiency_of_an_ideal_solar_cell_0.5_μm_thick_by_direct_absorption_percent": 0.2}, "structure": {"origin_choice": 2, "cell": {"a": 11.843, "c": 13.957}, "sites": [["Sm", "16g", 0.1717, 0.4217, 0.875], ["Sm", "16h", 0, 0.0129, 0.3418], ["Si", "16h", 0, 0.1253, 0.097], ["O", "8e", 0, 0.25, 0.1465], ["O", "16h", 0, 0.0208, 0.174], ["O", "32i", 0.1202, 0.1091, 0.0427], ["S", "4a", 0, 0.75, 0.125], ["S", "4b", 0, 0.25, 0.375], ["S", "16f", 0.3521, 0, 0]], "relaxed_in": "r²SCAN", "starting_structure": "a measured one from the Crystallography Open Database"}, "ground_state": {"method": "r²SCAN", "program": "our DFT code", "energy_above_hull_meV_per_atom": 0, "magnetic_order_without_4f_moments": "none"}, "notes_on_the_results": {"notes": ["Every transition is moved up by 0.54 eV, which makes the least direct gap 3.60 eV, as in HSE06. That is also its band gap.", "The transition across r²SCAN's least direct gap, at Γ, is forbidden or nearly so: its Kane energy 2|p|²/m is under 0.01 eV. The first transition at that point whose mean Kane energy is 1 eV or more lies 0.77 eV higher.", "Some polarisation reaches 1 per μm at 3.83 eV, and at 4.02 eV all of them do, a spread of 0.19 eV. By axis, it is first reached at 4.02 eV across c and 3.83 eV along c.", "Up to 11 eV, the mean ε₂, smoothed by 0.1 eV, has a peak of 6.2 at 6.4 eV."]}, "run_times": {"this_property": ["Our DFT code, HSE06 single point with band energies (64 atoms, 2×2×2 k-mesh, bands at 2 k-points): 6.6 min on 32 vCPUs (AMD EPYC).", "Our DFT code, r²SCAN single point with independent-particle optics (64 atoms, 16 k-points, 506 bands, k·p interpolation between the k-points): 95 s on 16 vCPUs (AMD EPYC).", "Our DFT code, r²SCAN single point with independent-particle optics (64 atoms, 16 k-points, 1 k-point for the optics, 183 empty bands): 44 s on 16 vCPUs (AMD EPYC).", "Together these used 4.1 vCPU-hours."]}}